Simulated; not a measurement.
{"property": "binding energies and charge levels of a defect pair", "host": "silicon", "formula": "Si", "space_group": "Fd-3m", "defect": "As on a site of Si next to an interstitial O", "symbol": "As_Si–O_i", "method": "The defects' values and the gaps are calculated by DFT, and not measured. The main ones are the hybrid HSE06's, with r²SCAN's beside them where those were obtained. The program is the DFT code, a plane-wave PAW code, at 420 eV, with one mean-value k-point in each supercell. In every functional the cell is held at r²SCAN's lattice, and the host's sites and the distances between them are r²SCAN's. At each charge r²SCAN relaxed many starts in the small cell (sites, bonds made or broken, spins and random moves), and the best of those in the main cell. HSE06 then relaxed the best few at the charges that might be stable, with further starts where a carrier might settle on one atom. In the main cell the lowest states' energies add r²SCAN's change from that k-point to a 2×2×2 mesh. Charged cells have Kumagai and Oba's correction (Phys. Rev. B 89, 195205), by our own code, with the static permittivity. Band edges are the perfect crystal's in the same functional, a hybrid's from a coarse mesh plus r²SCAN's change to a fine one, and they aren't shifted to the measured gap. As a check of the size, r²SCAN's lowest structures were relaxed again in the large cell. There is no spin–orbit coupling, dispersion term or vibrational energy. Each run's spin is collinear and fixed. Open shells with no net spin were tried only on dangling bonds in a covalent crystal, or where some moments had turned over by themselves. Holes on separate anions were mostly tried only with parallel spins, so their net spin is undecided.", "known_error": "Against 60 measured levels of pairs, most of them in Si and none a deep one in an oxide, this method's HSE06 missed by 0.09 eV on average and by at most 0.42, so close levels or spins may be in the wrong order, and 14 of the 60 came out metastable or at or beyond a band's edge. Against 18 measured binding energies HSE06 missed by 0.21 eV on average and by at most 0.74, nearly always binding too strongly. Other functionals' values weren't checked against measurements. Levels in wide-gap oxides and nitrides are probably less sure, since they move with the share of exact exchange. The large cell moved about 95% of r²SCAN's levels and bindings by 0.09 eV or less, though it tends to move a layered host's further. Searching 61 defects again, with three times the random moves, found a lower state in HSE06 for 5 of them, by 0.2 to 0.5 eV, and at 7 of 183 stable charges.", "definitions": "The two parts are nearest neighbours of their kinds of site, and an interstitial lies beside its partner or on an atom beside it. A binding energy is the separate parts' energy less the pair's, so it's positive where they attract. At a fixed charge the parts share it in the cheapest way that their counted states allow, which may leave a hole (h⁺) or an electron (e⁻) to the crystal. At a given Fermi level each has its own stable charge, and electrons come and go at that level. A neutral defect is the lowest of its neutral state and its charged ones with their carriers given to the crystal, at the band's edge or self-trapped. Each charge has the lowest sites, shape and spin that were found for it, so a level may join states on unlike sites. Levels are thermodynamic. Stable charges, structures and unlabelled values are HSE06's. A level at or just beyond an edge is of a localised state, and may lie inside the real gap, above all where HSE06's is too narrow. Another functional's values are for the same charges, from its own valence band, and may lie outside its own gap. They're left out where no such state was obtained in it, or its lowest isn't counted. A state isn't counted if a carrier has over 30% of its weight spread on the far half of the atoms, so shallow, hydrogen-like levels are missing, and such a donor or acceptor shows as charged across the gap. Nor is one in which the host breaks down at an extreme charge, by joining its anions with more holes than the parts bring or by further atoms leaving their sites, though most that have a milder charge's shape do count, as do most pairs with v_O at +2. Such states weren't searched in full. A state's energy is its cell's less the perfect cell's, with its electrons exchanged at the valence band's top and no reservoir for its atoms. Its nearest atoms are in Å from its middle. An atom's moment is the spin in its share of the cell, which can be a neighbour's dangling bond's. A small v is a vacancy.", "notes_with_values_in_HSE06_unless_they_name_another_method": [], "band_gap_eV": {"HSE06": 1.14, "r2SCAN": 0.77}, "binding_energies": {"at_fixed_charge": [{"reaction": "As_Si(+1) + O_i(0) → As_Si–O_i(+1)", "binding_eV": {"HSE06": 0.15, "r2SCAN": 0.16, "r2SCAN_in_the_large_cell": 0.16}}], "by_fermi_level_in_HSE06": [{"fermi_level": "the valence band's top", "reaction": "As_Si(+1) + O_i(0) → As_Si–O_i(+1)", "binding_eV": {"HSE06": 0.15}}, {"fermi_level": "mid-gap", "reaction": "As_Si(+1) + O_i(0) → As_Si–O_i(+1)", "binding_eV": {"HSE06": 0.15}}, {"fermi_level": "the conduction band's bottom", "reaction": "As_Si(+1) + O_i(0) → As_Si–O_i(+1)", "binding_eV": {"HSE06": 0.15}}], "between_neutral_defects_in_HSE06": {"binding_eV": {"HSE06": 0.15}, "with_their_carriers_in_the_crystal": ["As_Si–O_i(+1)", "As_Si(+1)"]}}, "stable_charges_in_HSE06": [1], "charge_transition_levels": [], "parts_alone": {"As_Si": {"stable_charges_in_HSE06": [1], "charge_transition_levels": []}, "O_i": {"stable_charges_in_HSE06": [0], "charge_transition_levels": []}}, "states": [{"method": "HSE06, with r²SCAN's change to the finer mesh in its energy", "charge": 1, "stable_for_fermi_levels_eV": [0.0, 1.14], "net_spin_μB": 0, "structure": "One O lies between the sites, with 2 Si at 1.60 to 1.62 Å. One As lies on a 4-fold site of Si, with 4 Si at 2.37 to 2.43 Å and 1 O at 2.95 Å. Those two atoms are 2.95 Å apart. Of the host's other atoms, these have drawn apart: Si–Si from 2.36 to 3.18 Å.", "energy_eV": {"HSE06": -4788.828}, "of_which_Kumagai_Oba_correction_eV": 0.147, "nearest_atoms": ["O 0.22 1.05 1.02", "As -0.22 -1.05 -1.02", "Si 1.36 0.23 0.25", "Si -0.53 2.04 2.06", "Si 1.16 -2.41 -2.38", "Si -1.64 0.47 -2.28", "Si -1.64 -2.31 0.50", "Si -1.74 3.29 0.52", "Si -1.73 0.49 3.31", "Si 2.56 1.79 -1.01", "Si 2.54 -1.03 1.81", "Si 1.07 3.24 3.26"]}], "search": {"charges_tried": [-1, 0, 1, 2, 3], "r2SCAN_relaxations_in_the_small_cell": 255, "r2SCAN_relaxations_in_the_main_cell": 5, "HSE06_relaxations": 1}, "host_crystal": {"lattice": "relaxed in r²SCAN", "primitive_cell_Å": ["0.0000 2.7221 -2.7221", "-2.7221 -2.7221 0.0000", "0.0000 2.7221 2.7221"], "atoms_Å": ["Si -2.0415 0.6805 -2.0416", "Si -0.6805 2.0416 2.0416"], "static_permittivity_in_r2SCAN_xx_yy_zz": [11.7, 11.7, 11.7], "supercells": {"small": {"atoms": 64, "nearest_image_Å": 10.9}, "main": {"atoms": 216, "nearest_image_Å": 16.3, "matrix": [[-3, -6, -3], [-3, 0, 3], [-3, 0, -3]], "k_point": [0.23, -0.23, -0.25]}, "large": {"atoms": 512, "nearest_image_Å": 21.8}}}, "run_times": ["search of many r²SCAN relaxations, four at a time, in the small cell, 10 runs (64 to 65 atoms): 481 to 1,113 s each on 16 vCPUs (AMD EPYC).", "r²SCAN relaxation, in the main cell, 6 runs: 70 to 236 s each on 8 vCPUs (AMD EPYC).", "HSE06 band edges, in the primitive cell (2 atoms): 7 s on 32 vCPUs (AMD EPYC).", "r²SCAN band edges, in the primitive cell, 2 runs (2 atoms): 6 to 14 s each on 32 vCPUs (AMD EPYC).", "HSE06 relaxation, in the main cell, 2 runs: 7 to 8 s each on one H100.", "r²SCAN single point, in the main cell on 2×2×2 k-points, 3 runs: 87 to 156 s each on 16 vCPUs (AMD EPYC).", "r²SCAN single point, in the main cell: 70 s on 8 vCPUs (AMD EPYC).", "r²SCAN relaxation, in the large cell: 113 s on 32 vCPUs (AMD EPYC).", "r²SCAN relaxation, in the large cell: 10 s on one H100."]}